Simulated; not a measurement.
{"formula": "La6InGe2", "space_group": "Immm", "property": "magnetic ground state among collinear orders", "method": {"name": "r²SCAN", "program": "dft", "known_error": "On metals with no moment on V to Ni or in an f shell in our tests, it told rightly whether a magnet has a net moment or is an antiferromagnet in 4 of 7, gave moments to 7 of 18 that have no magnetic order, and made weak magnets' moments several times too large. Its competing phases and elements may have used any of our builds. Put on one zero, their energies agreed within 0.13 meV per atom in nine of ten, but about one magnetic run in fifty ended in another state."}, "notes": ["The moments are spins alone, and a site's is that within a sphere whose radius is about 0.4 of its atom's shortest bond.", "A label such as La1 counts that element's sites, in the structure's order.", "The polarisation is averaged over about 0.1 eV."], "caution": "Some of these results are doubtful; see the notes after them.", "values": {"magnetic_order": "ferromagnetic", "kind_of_order_is_decided_in_this_method": true, "net_moment_μB_per_formula_unit": 0.94, "magnetisation_T": 0.038, "site_moments_μB": {"La1": 0.08, "La3": 0.09, "In2": -0.06}, "spin_polarisation_at_fermi_level_percent": 10, "list_of_orders": [{"order": "parallel spins", "energy_meV_per_magnetic_atom": -0.7}, {"order": "no moments", "energy_meV_per_magnetic_atom": 4.1}]}, "structure": {"cell": {"a": 10.12, "b": 10.579, "c": 10.763}, "sites": [["La", "8l", 0, 0.2022, 0.2491], ["La", "8m", 0.2936, 0, 0.3255], ["La", "8n", 0.2738, 0.1797, 0], ["In", "2a", 0, 0, 0], ["In", "2c", 0.5, 0.5, 0], ["Ge", "4g", 0, 0.3616, 0], ["Ge", "4j", 0.5, 0, 0.1164]], "relaxed_in": "r²SCAN", "starting_structure": "a calculated one from the Alexandria database"}, "ground_state": {"method": "r²SCAN", "program": "dft", "energy_above_hull_meV_per_atom": 51}, "notes_on_the_results": {"notes": ["By their coarse meshes of k-points, the list's energies can be several meV off.", "DFT often gives a metal weak moments that the real one lacks, so this one's may not be real.", "This is the lowest state found from eight collinear starts. The list's distances and energies, per magnetic atom, are from rougher runs with fewer k-points, on the structure relaxed from parallel spins. With the two compared states relaxed and with the full k-points, the best other state lies 4.3 meV per magnetic atom higher. The atoms that count as magnetic here are 2/3 of the La."]}}